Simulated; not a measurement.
{"formula": "TlInTe2", "space_group": "I4/mcm", "property": "relaxed structure and ground state", "method": {"name": "optB88-vdW", "program": "VASP 6.6.1", "in_general": "The crystal is relaxed with density functional theory in VASP, a plane-wave PAW code, using optB88-vdW, a nonlocal van der Waals functional, with spin. DFT starts from a learned potential's guess (PET-MAD or PET-OMat) where that lies near the starting structure, and from the starting structure too where the guess goes far. A few collinear magnetic orders are tried wherever a moment survives, and the relaxation keeps the starting symmetry unless such an order lowers it. All this is at 0 K, for perfectly ordered crystals, without zero-point energy, spin–orbit coupling or a Hubbard U. VASP gives the energies, forces and stresses, and our own optimiser moves the atoms and the cell, with the stress corrected for the finite cutoff.", "as_run": ["These runs have the PAW file Te_sv_GW, which has Te's 4s, 4p and 4d shells in the valence, though most of our runs in VASP freeze those."], "caveats": ["Spin–orbit coupling, which is left out, may narrow or close this gap. In our tests on 202 insulators with thallium, pooled over methods from PBE and r²SCAN to hybrids and G₀W₀, it took 0.15 eV off the gap in the median, and up to 1.0."]}, "values": {"volume_Å3_per_atom": 33.92, "density_g_per_cm3": 7.03, "formation_energy_eV_per_atom": -0.375, "band_gap_eV": 0.44, "least_direct_gap_eV": 0.72, "magnetic_order": "none"}, "structure": {"cell": {"a": 8.621, "c": 7.303}, "sites": [["Tl", "4a", 0, 0, 0.25], ["In", "4b", 0, 0.5, 0.25], ["Te", "8h", 0.1809, 0.6809, 0]], "relaxed_in": "optB88-vdW", "starting_structure": "a measured one from the Crystallography Open Database", "before_relaxation": {"space_group": "I4/mcm", "cell": {"a": 8.478, "c": 7.185}, "sites": [["Tl", "4a", 0, 0, 0.25], ["In", "4b", 0, 0.5, 0.25], ["Te", "8h", 0.18, 0.68, 0]]}}, "measured": ["Measured at an unlisted temperature: a = 8.478 Å and c = 7.185 Å (Banys et al., Materials Letters 9, 269, 1990; COD 1537729). The relaxed volume is 5.1% larger. In the measured cell, the relaxed fractional coordinates put every atom within 0.02 Å of its measured place."], "notes_on_the_results": {"notes": ["Relaxed TlInTe₂: space group I4/mcm, 8 atoms in the primitive cell, 33.92 Å³ per atom, 7.03 g/cm³", "Neighbours: Tl has 8 Te at 3.65 Å and 2 Tl at 3.65 Å. In has 4 Te at 2.86 Å [InTe₄ tetrahedron, angles 101 to 114°]. Te has 2 In at 2.86 Å (79° apart) and 4 Tl at 3.65 Å. The shortest In–In distance is 3.65 Å.", "Formation energy: −0.375 eV per atom, from hcp Tl (space group P6_3/mmc), tetragonal In (space group I4/mmm) and trigonal Te (space group P3_121).", "Magnetism: no moments survive from a start with parallel spins.", "Band gap (optB88-vdW): 0.44 eV, indirect, from the zone-boundary point k = (1, 0, 0) to a point near k = (0.5, 0.5, 0.26). The least direct gap is 0.72 eV, at a point near k = (0, 0, 0.86). Spin–orbit coupling, which is left out, may narrow or close this gap. In our tests on 202 insulators with thallium, pooled over methods from PBE and r²SCAN to hybrids and G₀W₀, it took 0.15 eV off the gap in the median, and up to 1.0. Here k is in the reciprocal axes of the conventional cell.", "These runs have the PAW file Te_sv_GW, which has Te's 4s, 4p and 4d shells in the valence, though most of our runs in VASP freeze those."]}, "run_times": {"this_calculation": ["VASP, optB88-vdW single point (8 atoms, 3×3×3 k-mesh, spin-polarised, light settings): 69 s on 16 vCPUs (AMD EPYC).", "The learned potential PET-OMat, finite-difference Hessian to precondition DFT's relaxation, 2 runs (8 atoms): 8 to 16 s each on 4 vCPUs.", "VASP, optB88-vdW relaxation, 2 runs (8 atoms): 6.8 min (72 k-points, 3 steps) and 7.5 min (3×3×3 k-mesh, 4 steps) on 16 vCPUs.", "VASP, optB88-vdW single point with band energies (8 atoms, 72 k-points, bands at 105 k-points): 12 min on 16 vCPUs (AMD EPYC).", "Together these used 7.4 vCPU-hours."]}}